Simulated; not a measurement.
{"title": "SiH₂Cl₂(g) + H* → SiH₂Cl* + HCl(g), at a surface N adatom on H-covered AlN(0001)-2×2 with N adatoms", "sort": "exchange with a surface group", "process": "epitaxy on AlN from the vapour, or its doping, pretreatment or contamination", "equation": "SiH₂Cl₂(g) + H* → SiH₂Cl* + HCl(g)", "surface": "H-covered AlN(0001)-2×2 with N adatoms: the face that ends in Al, with one adatom over a hollow and one rest atom in each 2×2 unit. Each dangling bond bears H. The site is a surface N atom. In the equation, * marks a group on the surface.", "molecules": ["dichlorosilane"], "series": [{"series": "exchange with a surface group, as the reaction changes (crystal: AlN; face: (0001)-2×2 with N adatoms; cover of the other sites: H; at a surface N adatom)", "what_changes": "the reaction", "here": "SiH₂Cl₂(g) + H* → SiH₂Cl* + HCl(g)"}, {"series": "exchange with a surface group, as the crystal changes (reaction: SiH₂Cl₂(g) + H* → SiH₂Cl* + HCl(g); face: (0001)-2×2 with N adatoms; cover of the other sites: H; at a surface N adatom)", "what_changes": "the crystal", "here": "AlN"}, {"series": "exchange with a surface group, as the face changes (reaction: SiH₂Cl₂(g) + H* → SiH₂Cl* + HCl(g); crystal: AlN; cover of the other sites: H)", "what_changes": "the face", "here": "(0001)-2×2 with N adatoms, at a surface N adatom"}], "method": {"slab": "The slab has 8 atomic layers, and was built at the bulk's r²SCAN+rVV10 lattice constants. Its lowest two layers are held, as is the underside's ending of H on three dangling bonds in four and BF₃ on the fourth. The top's reconstruction and cover were chosen, and weren't tested against others. For this record DFT relaxed all but the 45 held atoms of the slab's 126 (Al₄₈B₃N₅₁H₁₅F₉), in a periodic cell of 10.75 by 10.75 Å at 120° (1.00 nm²) that is 27.5 Å high. Any DFT that went into making the slab beforehand, as for its lattice constants, was done in our DFT code, another plane-wave PAW code.", "dft": "Plane-wave PAW DFT in VASP 6.6.1, with a cutoff of 500 eV, a 2×2 mesh of k-points shifted from Γ by 0.5 and 0.5 of a step, Gaussian smearing of 0.02 eV and a dipole correction. Each gas is one molecule in a box, at the same cutoff. The PAW datasets are VASP's Al, B_GW, Cl_h, F_GW_new, H_GW, N_GW_new and Si, whose projectors are applied in real space on slabs. Structures were converged on r²SCAN+rVV10's own forces, to 0.03 eV/Å unless a doubt says otherwise, by our optimiser, in which a learned potential only chooses the next point. Each energy is then a single point from a fresh start, with its total moment held at a whole number. Where a closed shell on a slab had orbitals that polarise easily, or a narrow gap, a start with opposed moments was tried too, and a triplet if that won, if the gap was narrow or, in r²SCAN+rVV10, if one atom had filled and empty levels close together. A molecule with a small gap was tried at other total moments. Other methods began from r²SCAN+rVV10's moments, and on a slab kept an open shell's total. The lowest state is given, and that search can miss a lower one. The values in HSE06-D3(BJ), rev-vdW-DF2 and RPBE are such single points on r²SCAN+rVV10's structures, and not those methods' own minima or saddles. RPBE has no dispersion term, so can put a state that dispersion binds, as it does a large adsorbed molecule, far too high. Short launches in RPBE start each run, seed its spins, and print the charges of r²SCAN+rVV10's orbitals, which they then hold still. Their energies and forces, of which VASP can warn, aren't used.", "search": "Paths were searched with the potential PET-MAD (PET-MAD-S 1.6, learned from r²SCAN without spin), with D3(BJ) added. From 2 choices of reacting atoms it relaxed 433 poses with the bonds half made, tried to climb from 74 of them to saddles, and drove the bonds from 78 other starts, and found 9 paths, repeats included. The choices were of these sorts: the molecule's Cl atom bonds to the surface group's H atom, and the rest of the molecule stays on the surface; the molecule's Si atom gives one of its own H atoms to the leaving group, and takes the surface's. 2 of the lowest paths were then tried in DFT. The record gives one that runs downhill from the gas if there is one, and otherwise the lowest, preferring those without side reactions. Each saddle has a negative curvature in DFT, and was followed down on both sides. A lower path, or another reaction altogether, may exist. Any barrier between the gas and the path's start wasn't searched for in DFT.", "zero_point_terms": "They are harmonic, from the vibrations of 10 atoms at and around the reacting bonds, with all the others held. Each is for r²SCAN+rVV10's own states, and needn't suit a method whose value is between others. DFT's are from central differences of 0.03 Å, which soften the turning of an X–H, so that a free H₂'s or HF's reads up to about 200i cm⁻¹. "}, "known_errors": ["This sort of step hasn't been checked against measurements. Where 17 of our saddles' energies from the gas were set against experiments, mostly for small molecules on silicon and metals, r²SCAN+rVV10 was off by 0.38 eV on average (70% of their mean size), and too low in 16. On the same structures the error was 0.30 eV (55%) in rev-vdW-DF2, 0.28 eV (51%) in RPBE. These checks, and any counts of repeated searches, are from calculations in our DFT code, another code. On our DFT code's structures for 81 cases, VASP's barriers and energies differed from that code's by a mean 0.016 eV in r²SCAN+rVV10 (1.4% of their mean size), by 0.009 eV or less in HSE06-D3(BJ) and RPBE (under 1%), and by 0.031 eV in rev-vdW-DF2 (3%). In the 38 quickest of 64 cases that were repeated whole, r²SCAN+rVV10's values differed by a median 0.013 eV (1%). But three of those searches ended with another path or site, and had values up to fourfold, or 1.5 eV, apart.", "In 94 random steps of this kind, a second search with two to four times the tries found a path more than 0.1 eV lower, or one with no barrier, in 6, where barriers averaged 1.0 eV. Six slower ones hadn't ended, and neither search can find a mechanism that wasn't among its routes.", "In our DFT code, a finer k-mesh moved barriers and reaction energies by under 0.01 eV on average (under 1%), and by 0.17 eV at most.", "Energies are electronic ones, extrapolated to no smearing, with no zero-point, thermal or entropy terms and no spin–orbit coupling. They hold for this slab and coverage, and the slab's size wasn't varied for this case."], "doubts": ["Some of these results are doubtful; see the notes after them."], "reacting_bonds": {"site_and_mechanism": "the molecule's Cl atom bonds to the surface group's H atom, and the rest of the molecule stays on the surface", "bonds_to_form": ["Cl128–H125"], "bonds_to_break": ["Si127–Cl128", "N119–H125"], "pairs_that_the_search_drew_together": ["Si127–N119"]}, "outcome": "4 saddles were found on the path. The path's largest rise is from intermediate 3 to the products apart.", "values": [{"quantity": "barrier", "definition": "The energy of saddle 4 less that of intermediate 3. It's the path's largest rise from a minimum to a later saddle.", "eV": {"r²SCAN+rVV10": 2.22, "HSE06-D3(BJ)": 2.3, "rev-vdW-DF2": 2.04, "RPBE": 1.99}, "agreement": "The slab's 3 methods with dispersion span 0.26 eV, or 12% of r²SCAN+rVV10's value.", "zero_point_term_to_add_eV": {"r²SCAN+rVV10": -0.14}}, {"quantity": "saddle's energy from the gas", "definition": "The energy of saddle 1 less that of the reactants apart. It's negative where the saddle lies below the gas's level.", "eV": {"r²SCAN+rVV10": 0.2, "HSE06-D3(BJ)": 0.03, "rev-vdW-DF2": 0.22, "RPBE": 1.0}, "agreement": "The slab's 3 methods with dispersion agree on the sign, and span 0.19 eV, or 95% of r²SCAN+rVV10's value. RPBE, without dispersion, has the same sign as r²SCAN+rVV10.", "zero_point_term_to_add_eV": {"r²SCAN+rVV10": 0.0}}, {"quantity": "reverse barrier, out of an earlier well", "definition": "The energy of saddle 1 less that of intermediate 3. It's the largest such rise on the way back from the path's end. Intermediate 3 comes before the step's own change is complete, and from the path's end back to it the largest rise is only 0.27 eV in r²SCAN+rVV10.", "eV": {"r²SCAN+rVV10": 2.62, "HSE06-D3(BJ)": 2.76, "rev-vdW-DF2": 2.37, "RPBE": 2.18}, "agreement": "The slab's 3 methods with dispersion span 0.39 eV, or 15% of r²SCAN+rVV10's value.", "zero_point_term_to_add_eV": {"r²SCAN+rVV10": -0.04}}, {"quantity": "largest rise", "definition": "Each method's own largest rise from one state to a later one, between the reactants and the products, among the states that it calculated. In r²SCAN+rVV10 it's from intermediate 3 to the products apart.", "eV": {"r²SCAN+rVV10": 2.28, "HSE06-D3(BJ)": 2.41, "rev-vdW-DF2": 2.04, "RPBE": 1.99}, "agreement": "The slab's 3 methods with dispersion span 0.37 eV, or 16% of r²SCAN+rVV10's value.", "zero_point_term_to_add_eV": {"r²SCAN+rVV10": -0.16}}, {"quantity": "adsorption energy", "definition": "The energy of the adsorbed complex less that of the reactants apart. It's negative where the gas binds, before it reacts. Only places near the reacting sites were searched.", "eV": {"r²SCAN+rVV10": -0.43, "HSE06-D3(BJ)": -0.57, "rev-vdW-DF2": -0.4, "RPBE": 0.15}, "agreement": "The slab's 3 methods with dispersion agree on the sign, and span 0.17 eV, or 40% of r²SCAN+rVV10's value. RPBE, without dispersion, has the opposite sign to r²SCAN+rVV10.", "zero_point_term_to_add_eV": {"r²SCAN+rVV10": 0.01}}, {"quantity": "reaction energy", "definition": "The energy of the products apart less that of the reactants apart. It's negative where the step releases energy. The surface after was relaxed from this path's end, and may not be in its lowest form.", "eV": {"r²SCAN+rVV10": -0.13, "HSE06-D3(BJ)": -0.32, "rev-vdW-DF2": -0.12, "RPBE": 0.36}, "agreement": "The slab's 3 methods with dispersion agree on the sign, and span 0.20 eV, or 154% of r²SCAN+rVV10's value. RPBE, without dispersion, has the opposite sign to r²SCAN+rVV10.", "zero_point_term_to_add_eV": {"r²SCAN+rVV10": -0.12}}, {"quantity": "reaction energy before anything leaves", "definition": "The energy of the path's end less that of the reactants apart.", "eV": {"r²SCAN+rVV10": -0.46, "HSE06-D3(BJ)": -0.69, "rev-vdW-DF2": -0.42, "RPBE": 0.37}, "agreement": "The slab's 3 methods with dispersion agree on the sign, and span 0.27 eV, or 59% of r²SCAN+rVV10's value. RPBE, without dispersion, has the opposite sign to r²SCAN+rVV10.", "zero_point_term_to_add_eV": {"r²SCAN+rVV10": -0.09}}, {"quantity": "desorption energy of what leaves", "definition": "The energy of the products apart less that of the path's end. It includes the surface's relaxation afterwards, and no barrier to it was searched for.", "eV": {"r²SCAN+rVV10": 0.33, "HSE06-D3(BJ)": 0.37, "rev-vdW-DF2": 0.31, "RPBE": -0.01}, "agreement": "The slab's 3 methods with dispersion agree on the sign, and span 0.06 eV, or 18% of r²SCAN+rVV10's value.", "zero_point_term_to_add_eV": {"r²SCAN+rVV10": -0.03}}], "rate_constants": {"about": "log₁₀ of rates in s⁻¹ over one saddle at one site, by harmonic transition-state theory. Each takes its method's energies, and r²SCAN+rVV10's quantum vibrations of the atoms that the zero-point terms cover, with those under 50 cm⁻¹ raised to that. The spread is that of the methods with dispersion. It isn't the whole error, since tunnelling, other paths, anharmonic motion and the other atoms' entropy are left out. None is given where a barrier is too low for the theory, or from a molecule that the method binds by under 3kT. They haven't been checked against measurements, and aren't rates of growth or etching.", "tables": [{"of": "From the gas over saddle 1. It's for a free site and an ideal gas at 1 Torr, and holds while adsorbed molecules mostly desorb again. None is given where they would mostly fill the site.", "rates": [{"celsius": 1100, "log10_per_second": {"r²SCAN+rVV10": 0.7, "HSE06-D3(BJ)": 1.4, "rev-vdW-DF2": 0.7, "RPBE": -2.2}, "spread_in_decades": 0.7}, {"celsius": 1350, "log10_per_second": {"r²SCAN+rVV10": 1.0, "HSE06-D3(BJ)": 1.5, "rev-vdW-DF2": 0.9, "RPBE": -1.5}, "spread_in_decades": 0.6}, {"celsius": 1600, "log10_per_second": {"r²SCAN+rVV10": 1.2, "HSE06-D3(BJ)": 1.7, "rev-vdW-DF2": 1.1, "RPBE": -1.0}, "spread_in_decades": 0.6}]}, {"of": "From intermediate 3 over saddle 4.", "rates": [{"celsius": 1100, "log10_per_second": {"r²SCAN+rVV10": 5.5, "HSE06-D3(BJ)": 5.2, "rev-vdW-DF2": 6.1, "RPBE": 6.3}, "spread_in_decades": 0.9}, {"celsius": 1350, "log10_per_second": {"r²SCAN+rVV10": 6.7, "HSE06-D3(BJ)": 6.4, "rev-vdW-DF2": 7.3, "RPBE": 7.4}, "spread_in_decades": 0.9}, {"celsius": 1600, "log10_per_second": {"r²SCAN+rVV10": 7.6, "HSE06-D3(BJ)": 7.4, "rev-vdW-DF2": 8.1, "RPBE": 8.2}, "spread_in_decades": 0.7}]}, {"of": "Backwards from intermediate 3 over saddle 1.", "rates": [{"celsius": 1100, "log10_per_second": {"r²SCAN+rVV10": 3.1, "HSE06-D3(BJ)": 2.6, "rev-vdW-DF2": 4.0, "RPBE": 4.7}, "spread_in_decades": 1.4}, {"celsius": 1350, "log10_per_second": {"r²SCAN+rVV10": 4.6, "HSE06-D3(BJ)": 4.1, "rev-vdW-DF2": 5.3, "RPBE": 5.9}, "spread_in_decades": 1.2}, {"celsius": 1600, "log10_per_second": {"r²SCAN+rVV10": 5.6, "HSE06-D3(BJ)": 5.3, "rev-vdW-DF2": 6.3, "RPBE": 6.8}, "spread_in_decades": 1.0}]}]}, "notes": ["Where two minima follow each other on the path, the saddle between them wasn't located. They can differ in conformation or in bonding.", "HSE06-D3(BJ)'s exact exchange is on VASP's coarser grid (PRECFOCK = Fast). "], "states": {"about": "All of these are r²SCAN+rVV10's, unless a key names another method. An atom's number is its place in the cell, and a bonded neighbour is any atom within about 1.3 times the sum of the covalent radii, which at a saddle can be a mere contact. Energies count from the surface before the step, with any arriving gas far away. An imaginary wavenumber is from DFT's curvature along a direction that the optimiser's model gave, so its size is roughly a lower limit. Stiff vibrations are the harmonic ones above 1300 cm⁻¹, of the atoms around the reacting bonds alone. A slab's gap and edges are those of the whole thin slab at its k-points, surface states and underside included, so they aren't the material's own. Those points omit Γ, so they can overstate even the slab's gap, and serve only to compare states. Where a molecule has no bound empty level, its LUMO is a state of its box. The dipole is the whole cell's, and is positive where its positive end is on top. Bader's charges are from VASP's smooth valence density, in basins that critic2 found, and in tests lay up to 0.23 e from those of our DFT code (about 6% of Si's, and 10% of H's). ", "in_order": [{"state": "the surface before the step", "is": "a minimum", "lengths_Å": {"N119–H125": 1.01}, "stiff_vibrations_per_cm": [3535], "bonded_neighbours_Å": {"N119": "H125 1.01, Al10 1.99, Al7 2.00, Al6 2.00", "H125": "N119 1.01"}, "bader_charges_e": {"N119": -2.0, "H125": 0.45}, "gap_eV": {"r²SCAN+rVV10": 4.35, "HSE06-D3(BJ)": 5.09}, "band_edges_from_the_vacuum_eV": {"r²SCAN+rVV10": {"highest_filled": -6.33, "lowest_empty": -1.99}, "HSE06-D3(BJ)": {"highest_filled": -6.87, "lowest_empty": -1.78}}, "dipole_e_Å": 1.11}, {"state": "the arriving gas", "is": "a molecule of SiH₂Cl₂", "lengths_Å": {"Si127–Cl128": 2.04}, "stiff_vibrations_per_cm": [2264, 2277], "bonded_neighbours_Å": {"Si127": "H131 1.47, H130 1.47, Cl129 2.04, Cl128 2.04", "Cl128": "Si127 2.04"}, "bader_charges_e": {"Si127": 2.76, "Cl128": -0.76}, "homo_lumo_gap_eV": {"r²SCAN+rVV10": 7.41, "HSE06-D3(BJ)": 8.05}}, {"state": "the adsorbed complex", "is": "a minimum off the path, the lowest that was found with the gas whole, which may lie at another site", "energy_eV": -0.43, "lengths_Å": {"Si127–Cl128": 2.07, "Si127–H124": 2.59, "Cl128–Al2": 3.37}, "stiff_vibrations_per_cm": [2277, 2302, 3535], "bonded_neighbours_Å": {"Al2": "N15 1.89, N14 1.89, N118 2.00, N24 2.01", "H124": "Al12 1.64", "Si127": "H130 1.47, H131 1.47, Cl129 2.05, Cl128 2.07", "Cl128": "Si127 2.07"}, "bader_charges_e": {"Al2": 2.38, "H124": -0.75, "Si127": 2.74, "Cl128": -0.78, "sum over the atoms from the gas": -0.04}, "gap_eV": {"r²SCAN+rVV10": 4.35, "HSE06-D3(BJ)": 5.1}, "dipole_e_Å": 0.99}, {"state": "the path's start", "is": "a minimum", "energy_eV": -0.35, "lengths_Å": {"Cl128–H125": 3.66, "Si127–Cl128": 2.05, "N119–H125": 1.01, "Si127–N119": 3.84}}, {"state": "saddle 1", "is": "a saddle", "energy_eV": 0.2, "lengths_Å": {"Cl128–H125": 3.56, "Si127–Cl128": 2.12, "N119–H125": 1.02, "Si127–N119": 2.7}, "angles_deg": {"Si127–Cl128–H125": 44, "N119–H125–Cl128": 56}, "stiff_vibrations_per_cm": [2225, 2301, 3470], "bonded_neighbours_Å": {"N119": "H125 1.02, Al7 1.94, Al6 1.96, Al10 2.48", "H125": "N119 1.02", "Si127": "H131 1.46, H130 1.48, Cl129 2.04, Cl128 2.12", "Cl128": "Si127 2.12, Al10 2.48"}, "bader_charges_e": {"N119": -1.92, "H125": 0.4, "Si127": 2.71, "Cl128": -0.82}, "gap_eV": {"r²SCAN+rVV10": 3.78, "HSE06-D3(BJ)": 4.57}, "dipole_e_Å": 1.07, "other_bonds_since_the_reactants": "Al10–Cl128 formed, and Al10–N119 parted"}, {"state": "intermediate 1", "is": "a minimum", "energy_eV": -2.07, "lengths_Å": {"Cl128–H125": 4.26, "Si127–Cl128": 2.94, "N119–H125": 1.04, "Si127–N119": 1.77}, "stiff_vibrations_per_cm": [2268, 2289, 3105], "bonded_neighbours_Å": {"N119": "H125 1.04, Si127 1.77, Al6 2.04, Al7 2.11", "H125": "N119 1.04", "Si127": "H130 1.47, H131 1.47, N119 1.77, Cl129 2.09", "Cl128": "Al10 2.18"}, "bader_charges_e": {"N119": -2.04, "H125": 0.44, "Si127": 2.79, "Cl128": -0.82}, "gap_eV": {"r²SCAN+rVV10": 4.42, "HSE06-D3(BJ)": 5.17}, "dipole_e_Å": 0.61, "other_bonds_since_the_reactants": "Al10–Cl128 formed, and Al10–N119 parted"}, {"state": "saddle 2", "is": "a saddle", "energy_eV": -2.01, "lengths_Å": {"Cl128–H125": 4.21, "Si127–Cl128": 3.13, "N119–H125": 1.03, "Si127–N119": 1.74}, "angles_deg": {"Si127–Cl128–H125": 31, "N119–H125–Cl128": 22}, "stiff_vibrations_per_cm": [2254, 2299, 3233], "bonded_neighbours_Å": {"N119": "H125 1.03, Si127 1.74, Al6 1.90", "H125": "N119 1.03", "Si127": "H130 1.47, H131 1.47, N119 1.74, Cl129 2.09", "Cl128": "Al10 2.18"}, "bader_charges_e": {"N119": -2.0, "H125": 0.43, "Si127": 2.79, "Cl128": -0.82}, "gap_eV": {"r²SCAN+rVV10": 4.31, "HSE06-D3(BJ)": 5.06}, "dipole_e_Å": 0.56, "other_bonds_since_the_reactants": "Al10–Cl128 formed, and Al7–N119 and Al10–N119 parted"}, {"state": "intermediate 2", "is": "a minimum", "energy_eV": -2.35, "lengths_Å": {"Cl128–H125": 4.03, "Si127–Cl128": 3.97, "N119–H125": 1.02, "Si127–N119": 1.68}, "other_bonds_since_the_reactants": "Al10–Cl128 formed, and Al7–N119 and Al10–N119 parted"}, {"state": "intermediate 3", "is": "a minimum", "energy_eV": -2.41, "lengths_Å": {"Cl128–H125": 2.32, "Si127–Cl128": 4.44, "N119–H125": 1.02, "Si127–N119": 1.68}, "stiff_vibrations_per_cm": [2236, 2243, 3423], "bonded_neighbours_Å": {"N119": "H125 1.02, Si127 1.68, Al6 1.83", "H125": "N119 1.02", "Si127": "H131 1.48, H130 1.48, N119 1.68, Cl129 2.12", "Cl128": "Al10 2.17"}, "bader_charges_e": {"N119": -2.01, "H125": 0.47, "Si127": 2.8, "Cl128": -0.82}, "gap_eV": {"r²SCAN+rVV10": 4.0, "HSE06-D3(BJ)": 4.83}, "dipole_e_Å": 0.65, "other_bonds_since_the_reactants": "Al10–Cl128 formed, and Al7–N119 and Al10–N119 parted"}, {"state": "saddle 3", "is": "a saddle", "energy_eV": -2.14, "lengths_Å": {"Cl128–H125": 2.19, "Si127–Cl128": 4.16, "N119–H125": 1.03, "Si127–N119": 1.72}, "angles_deg": {"Si127–Cl128–H125": 18, "N119–H125–Cl128": 157}, "stiff_vibrations_per_cm": [2232, 2273, 3310], "bonded_neighbours_Å": {"N119": "H125 1.03, Si127 1.72, Al6 1.90", "H125": "N119 1.03", "Si127": "H131 1.47, H130 1.48, N119 1.72, Cl129 2.10", "Cl128": "Al10 2.20"}, "bader_charges_e": {"N119": -2.01, "H125": 0.46, "Si127": 2.79, "Cl128": -0.82}, "gap_eV": {"r²SCAN+rVV10": 4.29, "HSE06-D3(BJ)": 5.07}, "dipole_e_Å": 0.71, "other_bonds_since_the_reactants": "Al10–Cl128 formed, and Al7–N119 and Al10–N119 parted"}, {"state": "intermediate 4", "is": "a minimum", "energy_eV": -2.31, "lengths_Å": {"Cl128–H125": 2.12, "Si127–Cl128": 4.04, "N119–H125": 1.03, "Si127–N119": 1.74}, "other_bonds_since_the_reactants": "Al10–Cl128 formed, and Al10–N119 parted"}, {"state": "saddle 4", "is": "a saddle", "energy_eV": -0.19, "lengths_Å": {"Cl128–H125": 1.33, "Si127–Cl128": 3.62, "N119–H125": 2.21, "Si127–N119": 1.67}, "angles_deg": {"Si127–Cl128–H125": 10, "N119–H125–Cl128": 122}, "imaginary_wavenumber_per_cm": 493, "stiff_vibrations_per_cm": [2030, 2219, 2306], "bonded_neighbours_Å": {"N119": "Si127 1.67, Al7 1.93, Al6 1.96", "H125": "Cl128 1.33", "Si127": "H131 1.48, H130 1.51, N119 1.67, Cl129 2.10", "Cl128": "H125 1.33, Al10 2.45"}, "bader_charges_e": {"N119": -2.28, "H125": 0.41, "Si127": 2.81, "Cl128": -0.49}, "gap_eV": {"r²SCAN+rVV10": 3.92, "HSE06-D3(BJ)": 4.72}, "dipole_e_Å": 0.93, "other_bonds_since_the_reactants": "Al10–Cl128 formed, and Al10–N119 parted"}, {"state": "the path's end", "is": "a minimum", "energy_eV": -0.46, "lengths_Å": {"Cl128–H125": 1.29, "Si127–Cl128": 4.26, "N119–H125": 3.51, "Si127–N119": 1.68}, "stiff_vibrations_per_cm": [2124, 2230, 2745], "bonded_neighbours_Å": {"N119": "Si127 1.68, Al7 2.01, Al10 2.01, Al6 2.10", "H125": "Cl128 1.29", "Si127": "H131 1.48, H130 1.49, N119 1.68, Cl129 2.11", "Cl128": "H125 1.29"}, "bader_charges_e": {"N119": -2.33, "H125": 0.32, "Si127": 2.81, "Cl128": -0.35}, "gap_eV": {"r²SCAN+rVV10": 4.44, "HSE06-D3(BJ)": 5.2}, "dipole_e_Å": 0.96}, {"state": "the surface after the step", "is": "a minimum", "lengths_Å": {"Si127–N119": 1.68}, "stiff_vibrations_per_cm": [2228, 2232], "bonded_neighbours_Å": {"N119": "Si127 1.68, Al10 1.99, Al7 1.99, Al6 2.14", "Si127": "H131 1.48, H130 1.48, N119 1.68, Cl129 2.13"}, "bader_charges_e": {"N119": -2.33, "Si127": 2.79}, "gap_eV": {"r²SCAN+rVV10": 4.42, "HSE06-D3(BJ)": 5.15}, "band_edges_from_the_vacuum_eV": {"r²SCAN+rVV10": {"highest_filled": -6.56, "lowest_empty": -2.15}, "HSE06-D3(BJ)": {"highest_filled": -7.08, "lowest_empty": -1.93}}, "dipole_e_Å": 0.98}, {"state": "the leaving gas", "is": "a molecule of HCl", "lengths_Å": {"Cl128–H125": 1.28}, "stiff_vibrations_per_cm": [2976], "bonded_neighbours_Å": {"H125": "Cl128 1.28", "Cl128": "H125 1.28"}, "bader_charges_e": {"H125": 0.3, "Cl128": -0.3}, "homo_lumo_gap_eV": {"r²SCAN+rVV10": 7.79, "HSE06-D3(BJ)": 8.3}}]}, "structures": {"about": "Positions in Å of the reacting groups and the atoms that hold them, with the vacuum along +z. The slab is periodic in its plane, so two bonded atoms may be printed a cell apart. The minima and saddles are r²SCAN+rVV10's.", "the path's start": "Al6 3.49 3.27 16.14; Al7 1.08 4.66 16.15; Al10 3.50 6.05 16.15; N119 2.69 4.66 17.33; H125 2.71 4.61 18.35; Si127 2.67 6.87 20.47; Cl128 4.00 7.90 19.29; Cl129 3.53 5.11 21.04; H130 2.43 7.69 21.67; H131 1.46 6.59 19.69", "saddle 1": "Al6 3.44 3.24 16.16; Al7 1.07 4.59 16.16; Al10 3.56 6.16 16.15; N119 2.49 4.35 17.47; H125 2.25 3.79 18.28; Si127 2.62 5.81 19.74; Cl128 3.91 6.93 18.49; Cl129 3.50 4.12 20.47; H130 2.67 6.73 20.89; H131 1.23 5.68 19.29", "saddle 2": "Al6 3.50 3.15 16.15; Al7 0.98 4.60 16.03; Al10 3.63 6.29 16.16; N119 2.63 3.65 17.77; H125 1.94 2.90 17.91; Si127 3.39 3.78 19.33; Cl128 3.66 6.72 18.29; Cl129 3.56 1.80 19.99; H130 4.78 4.25 19.25; H131 2.58 4.47 20.34", "saddle 3": "Al6 3.51 3.15 16.16; Al7 0.96 4.60 16.01; Al10 3.65 6.30 16.13; N119 2.78 3.75 17.82; H125 3.29 4.58 18.13; Si127 2.60 2.85 19.27; Cl128 3.80 6.70 18.28; Cl129 3.68 1.06 19.12; H130 3.24 3.58 20.39; H131 1.23 2.47 19.64", "saddle 4": "Al6 3.43 3.20 16.17; Al7 1.07 4.57 16.18; Al10 3.59 6.22 16.07; N119 2.40 4.18 17.53; H125 3.35 5.63 18.90; Si127 2.33 3.56 19.08; Cl128 3.93 6.74 18.45; Cl129 3.58 1.89 19.28; H130 2.95 4.52 20.06; H131 1.02 3.19 19.64", "the path's end": "Al6 3.51 3.24 16.12; Al7 1.08 4.67 16.12; Al10 3.49 6.07 16.10; N119 2.67 4.72 17.35; H125 4.51 6.86 19.43; Si127 2.87 4.34 18.97; Cl128 4.92 8.07 19.24; Cl129 3.93 2.52 19.07; H130 3.75 5.28 19.73; H131 1.65 4.11 19.77"}, "notes_on_the_results": {"doubts": ["The barrier counts from a well 1.98 eV below the whole adsorbed gas, in which a ligand has passed to the surface (Al10–Cl128 formed). It isn't that of a direct exchange."]}, "run_times": ["relaxations with the learned potential PET-MAD and D3(BJ) (126 atoms): 54 s on 8 vCPUs (AMD EPYC).", "search for the step's paths with the learned potential PET-MAD and D3(BJ), 2 runs (131 atoms): 7,754 to 22,387 s each on 16 vCPUs (AMD EPYC, Intel Xeon).", "search for the lowest product with the learned potential PET-MAD and D3(BJ) (131 atoms): 563 s on 16 vCPUs (AMD EPYC).", "r²SCAN+rVV10 relaxation in VASP, with the learned potential PET-MAD choosing the steps, 6 runs (126 to 131 atoms): 462 to 2,001 s each on 32 vCPUs (AMD EPYC, Intel Xeon).", "r²SCAN+rVV10 single point in VASP, after a rough start in RPBE, 16 runs (126 to 131 atoms): 306 to 792 s each on 32 vCPUs (AMD EPYC, Intel Xeon).", "r²SCAN+rVV10 relaxation of a molecule in VASP, with the learned potential PET-MAD choosing the steps, 3 runs (2 to 5 atoms): 48 to 102 s each on 8 vCPUs (AMD EPYC, Intel Xeon).", "r²SCAN+rVV10 single point of a molecule in VASP, after a rough start in RPBE, 3 runs (2 to 5 atoms): 83 to 133 s each on 8 vCPUs (AMD EPYC, Intel Xeon).", "rev-vdW-DF2 single point of a molecule in VASP, after a rough start in RPBE, 3 runs (2 to 5 atoms): 29 to 50 s each on 8 vCPUs (AMD EPYC, Intel Xeon).", "RPBE single point of a molecule in VASP, after a rough start in RPBE, 3 runs (2 to 5 atoms): 14 to 20 s each on 8 vCPUs (AMD EPYC, Intel Xeon).", "HSE06-D3(BJ) single point of a molecule in VASP, after a rough start in RPBE, 3 runs (2 to 5 atoms): 17 to 42 s each on 8 vCPUs (AMD EPYC, Intel Xeon).", "rev-vdW-DF2 single point in VASP, after a rough start in RPBE, 11 runs (126 to 131 atoms): 294 to 434 s each on 16 vCPUs (AMD EPYC, Intel Xeon).", "RPBE single point in VASP, after a rough start in RPBE, 11 runs (126 to 131 atoms): 224 to 395 s each on 16 vCPUs (AMD EPYC, Intel Xeon).", "HSE06-D3(BJ) single point in VASP, after a rough start in RPBE, 11 runs (126 to 131 atoms): 1,330 to 2,829 s each on 32 vCPUs (AMD EPYC, Intel Xeon).", "r²SCAN+rVV10 force constants by finite differences in VASP, 11 runs (126 to 131 atoms): 3,862 to 9,974 s each on 32 vCPUs (AMD EPYC, Intel Xeon).", "r²SCAN+rVV10 force constants by finite differences in VASP, 3 runs (2 to 5 atoms): 255 to 931 s each on 8 vCPUs (AMD EPYC, Intel Xeon).", "r²SCAN+rVV10 search for saddles and their ends in VASP, with the learned potential PET-MAD choosing the steps (131 atoms): 46,657 s on 32 vCPUs (Intel Xeon)."]}